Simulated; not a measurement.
{"formula": "LaAg", "space_group": "Pm-3m", "property": "relaxed structure and ground state", "method": {"name": "revPBE+D3", "program": "dft", "in_general": "The crystal is relaxed with density functional theory in a plane-wave PAW code, using revPBE+D3, with spin. That is revPBE, a GGA functional, with the D3(BJ) correction for dispersion forces. DFT starts from a learned potential's guess (PET-MAD or PET-OMat) where that lies near the starting structure, and from the starting structure too where the guess goes far. A few collinear magnetic orders are tried wherever a moment survives, and the relaxation keeps the starting symmetry unless such an order lowers it. All this is at 0 K, for perfectly ordered crystals, without zero-point energy, spin–orbit coupling or a Hubbard U."}, "structure": {"cell": {"a": 3.748}, "sites": [["La", "1a", 0, 0, 0], ["Ag", "1b", 0.5, 0.5, 0.5]], "relaxed_in": "revPBE+D3", "starting_structure": "a calculated one from the Materials Project", "before_relaxation": {"space_group": "Pm-3m", "cell": {"a": 3.811}, "sites": [["La", "1a", 0, 0, 0], ["Ag", "1b", 0.5, 0.5, 0.5]]}}, "values": {"volume_Å3_per_atom": 26.32, "density_g_per_cm3": 7.78, "formation_energy_eV_per_atom": -0.173, "band_gap_eV": 0.0, "magnetic_order": "none"}, "notes_on_the_results": {"notes": ["Relaxed LaAg: space group Pm-3m, 2 atoms in the primitive cell, 26.32 Å³ per atom, 7.78 g/cm³", "Neighbours: La has 8 Ag at 3.25 Å and 6 La at 3.75 Å. Ag has 8 La at 3.25 Å and 6 Ag at 3.75 Å.", "Formation energy: −0.173 eV per atom, from double hcp La (space group P6_3/mmc) and fcc Ag (space group Fm-3m).", "Magnetism: no moments. No lower state came from starting with parallel or opposed spins.", "Band gap (revPBE+D3): none, so it is a metal. The density of states at the Fermi level, averaged over about 0.1 eV, is 1.03 per eV per atom."]}, "run_times": {"this_calculation": ["The learned potential PET-MAD, first guess at the structure, which DFT may not use (2 atoms): 10 s on 4 vCPUs (AMD EPYC).", "revPBE+D3 single point, 9 runs: from 1 s (2 atoms, 256 k-points, spin-polarised) to 11 s (4 atoms, 512 k-points, spin-polarised, light settings) on 4 vCPUs, summing to 39 s.", "revPBE+D3 relaxation, 2 runs (2 atoms): 7 s (4,000 k-points, 2 steps) and 14 s (13×13×13 k-mesh, 6 steps) on 4 vCPUs (Intel Xeon).", "revPBE+D3 single point with band energies (2 atoms, 864 k-points, bands at 146 k-points): 2 s on 4 vCPUs (AMD EPYC).", "s-dftd3, D3 dispersion energies at several volumes (2 atoms): 1 s on 4 vCPUs (Intel Xeon).", "Together these used 4.9 vCPU-minutes."]}}